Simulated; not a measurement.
{"material": "amorphous SiO₂/largely crystalline HfO₂ with an oxide layer of 75% Sr and 25% Li", "family": "dipole layers between amorphous silica and largely crystalline hafnia", "design": {"dopant": "Sr", "codopant": "Li", "share": 25}, "added_cations_1e14_per_cm2": {"Li": 1.81, "Sr": 5.44}, "method": "Learned potentials made this structure. NEP89 quenched the two films, and PET-MAD relaxed them, and then, with every mass set to 25 u, melted the middle of the stack at 5000 K, held it at 3200 K for 4.5 ps, cooled it to 1400 K in 9 ps and then to 100 K, and relaxed it. r²SCAN at 500 eV (PAW, Γ point, dipole correction) then relaxed it for up to 12 steps, towards 0.12 eV/Å. Atoms tagged 0 stayed where the potentials put them, and those tagged 2 moved as one body. The undoped stacks' and crystalline oxides' values were calculated beforehand in the DFT code, with the same PAW files. A threshold shift is the vacuum step of a blank, which is the same stack with a layer of HfO₂, less this stack's.", "check_against_measurements": "This method missed its check: for six elements, differences between mean shifts were 0.32 V off, where 0.25 was allowed and predicting no change gives 0.44. That supports a large change's direction, and not its size. The other quantities are unchecked. No measured shift was compared for Li. Measured with Sr alone, in other stacks: the most negative of five caps of unknown dose (Kirsch et al., Applied Physics Letters, 2008), whose shifts were 0.25 to 0.6 V in size (Sivasubramani et al., VLSI Symposium 2007).", "limits": "There is no silicon channel, gate metal or fixed charge, and the layer was put at the interface by hand. The potentials have no explicit long-range electrostatics. PET-MAD's energies favour large dipoles more than r²SCAN's do, so it probably exaggerates differences between layers. The slab's free faces can set its gap. The melt's height is fixed by an assumed volume for each oxide, which the added thickness mostly repeats.", "note": "This is one small glass. Its step scatters from glass to glass by 0.6 to 1.2 V, depending on the layer, so only the mean of many is a prediction. A state's shares are as the DFT code divides it among the atoms, and another division would give other shares.", "zero_of_the_shifts": "The blank only adds HfO₂ to HfO₂, which should shift nothing, yet its vacuum step lies 0.26 ± 0.05 V from that of the stack with no layer, for an unknown cause. So the zero of these shifts is unsure by about that much, and those from the blank were mostly more negative than the measured ones.", "threshold_shift_of_all_cells_V": {"mean": -1.219, "standard_error": 0.075, "cells": 128, "mean_from_the_stack_with_no_layer": -0.954}, "r2SCAN": {"vacuum_step_hafnia_less_silica_eV": -0.669, "slab_gap_eV": 4.513, "highest_filled_state_shares": {"Si": 0.0, "O": 0.94, "Hf": 0.04, "Li": 0.0, "Sr": 0.02}, "lowest_empty_state_shares": {"Si": 0.0, "O": 0.4, "Hf": 0.6, "Li": 0.0, "Sr": 0.0}, "threshold_shift_V": -1.248, "largest_force_left_eV_per_angstrom": 0.081, "dopants": {"Li": {"effective_coordination_number": 2.87, "oxygen_bond_angstrom": 1.928, "share_of_its_oxygens_on_Si": 1.0, "share_of_its_oxygens_on_Hf": 0.33}, "Sr": {"effective_coordination_number": 5.49, "oxygen_bond_angstrom": 2.523, "share_of_its_oxygens_on_Si": 0.54, "share_of_its_oxygens_on_Hf": 0.54}}, "Si_O_Si_bridges": 42, "oxygens_on_one_Si": 12, "O_O_bonds": 0}, "structure_from_the_learned_potentials": {"cell_angstrom": [10.5, 10.5, 28.0], "elements": "Si Si O O Si O Si O O O O O Si O O O Si O O O O Si O O Si O O O O O Si O O O O O O Si O O Si O O O Si O O O O O O Si O Si O O O Si O Si Si O Si Si Si Si Si O Si O Si O O O O Hf O Hf O O Hf O O Hf Hf Hf O Hf Hf O Hf O O O O O O O O Hf Hf O O O Hf Hf O Hf O O O O O Hf O O Hf Hf O O O Hf O O O O O Hf O O O Hf Hf O O O O Hf Hf Hf O O O O Li O O Sr Sr Li Sr Sr Sr O O O O Sr O", "tags": "111011001010100101001111001110011000111011100111001000000111101000000110222122221111121121111222212122212212221121122211112111211122212211212121111111111111111", "positions_angstrom": [[0.038, 5.846, 10.401], [3.757, 8.322, 12.117], [0.932, 6.027, 11.676], [8.092, 8.083, 7.539], [0.32, 3.153, 8.828], [8.804, 1.904, 12.852], [3.524, 4.917, 7.564], [3.116, 3.634, 6.62], [3.232, 8.891, 10.615], [4.098, 6.416, 5.072], [4.699, 3.568, 11.365], [0.769, 2.7, 5.643], [6.786, 0.484, 10.814], [2.774, 8.664, 6.042], [2.64, 6.227, 7.205], [10.439, 0.162, 11.627], [5.498, 5.743, 5.704], [0.515, 4.744, 9.24], [1.29, 6.825, 5.116], [4.812, 10.078, 5.636], [5.061, 7.93, 9.148], [4.691, 3.834, 9.75], [9.142, 5.141, 10.958], [6.169, 1.615, 11.819], [6.309, 0.128, 5.83], [5.06, 5.32, 7.211], [7.844, 10.151, 11.697], [5.402, 5.326, 9.646], [3.31, 4.318, 9.058], [6.863, 2.955, 7.274], [2.055, 2.389, 6.599], [7.499, 1.243, 9.551], [6.711, 3.897, 13.144], [10.346, 6.828, 7.458], [1.585, 2.335, 8.158], [8.13, 5.674, 8.552], [2.247, 0.772, 10.676], [6.31, 3.24, 11.791], [9.303, 10.117, 14.027], [6.619, 6.899, 5.648], [0.945, 1.456, 11.266], [0.032, 2.397, 10.23], [9.869, 7.257, 9.776], [3.594, 10.123, 8.071], [2.75, 7.057, 5.811], [7.143, 3.818, 10.495], [5.246, 2.473, 9.022], [5.159, 7.82, 15.488], [6.418, 1.572, 5.071], [9.166, 7.465, 5.217], [1.348, 2.298, 12.574], [3.431, 10.082, 6.465], [10.021, 4.987, 5.706], [7.791, 7.989, 5.931], [2.642, 0.963, 6.101], [6.151, 4.342, 5.097], [6.517, 0.387, 7.416], [5.505, 6.811, 10.26], [5.463, 10.244, 10.166], [4.298, 9.383, 9.416], [9.107, 0.352, 12.613], [9.66, 3.036, 7.626], [7.758, 5.294, 10.127], [9.029, 7.041, 8.378], [10.364, 6.546, 5.847], [6.956, 3.012, 5.64], [6.589, 1.735, 8.301], [8.534, 3.008, 5.244], [9.867, 3.431, 6.052], [4.692, 7.034, 11.66], [9.171, 5.782, 15.376], [7.341, 9.453, 5.378], [5.855, 7.472, 22.923], [8.247, 9.221, 20.915], [3.048, 0.471, 22.87], [5.42, 3.783, 17.627], [5.526, 2.222, 21.112], [9.664, 0.468, 21.401], [5.854, 0.472, 22.923], [2.998, 9.222, 20.913], [3.473, 9.034, 14.913], [6.593, 9.478, 17.782], [4.121, 2.217, 17.261], [2.673, 2.164, 18.676], [0.301, 3.904, 17.377], [6.999, 9.221, 22.5], [4.414, 5.732, 17.402], [8.292, 2.309, 18.751], [4.413, 7.472, 21.396], [7.04, 4.176, 18.772], [2.785, 9.346, 18.863], [7.074, 6.695, 10.697], [6.04, 0.427, 15.405], [5.526, 5.721, 21.111], [2.997, 2.223, 20.914], [0.606, 0.468, 22.926], [2.997, 5.725, 20.914], [7.058, 7.108, 18.229], [8.296, 3.972, 22.875], [8.311, 5.726, 18.846], [1.751, 5.719, 22.501], [5.855, 3.973, 22.925], [0.276, 9.22, 21.113], [3.969, 9.319, 17.162], [7.0, 5.721, 22.501], [1.75, 2.219, 22.501], [1.517, 5.588, 17.057], [7.0, 2.22, 22.501], [0.605, 3.97, 22.929], [3.046, 3.971, 22.869], [9.511, 8.888, 17.043], [4.197, 7.556, 19.261], [8.247, 2.222, 20.917], [5.273, 7.622, 17.514], [4.162, 0.459, 19.269], [3.047, 7.472, 22.872], [9.663, 7.469, 21.401], [4.414, 3.972, 21.397], [6.605, 1.891, 17.832], [9.551, 3.992, 19.204], [4.104, 3.978, 19.282], [2.799, 5.677, 18.722], [0.275, 5.719, 21.114], [9.373, 5.796, 17.079], [6.058, 4.046, 15.858], [1.718, 7.609, 18.58], [0.274, 2.22, 21.116], [5.294, 0.505, 17.16], [1.626, 3.963, 18.991], [1.624, 0.378, 18.531], [0.607, 7.469, 22.926], [1.752, 9.218, 22.5], [9.663, 3.969, 21.402], [2.914, 0.343, 14.804], [8.296, 7.472, 22.876], [8.296, 0.47, 22.874], [9.041, 0.436, 19.212], [8.372, 9.09, 18.676], [4.414, 0.473, 21.398], [0.527, 7.437, 16.861], [5.525, 9.222, 21.11], [9.325, 2.413, 17.091], [8.247, 5.723, 20.916], [10.42, 6.758, 14.96], [1.388, 9.595, 10.637], [4.54, 9.44, 12.964], [7.8, 6.442, 14.922], [7.56, 8.93, 15.106], [0.661, 0.45, 15.921], [1.009, 7.014, 13.308], [7.623, 2.426, 15.02], [5.636, 5.693, 14.28], [3.642, 1.309, 12.7], [2.672, 7.878, 13.236], [9.559, 4.24, 15.104], [1.534, 2.492, 16.942], [9.435, 7.437, 19.328], [10.156, 3.884, 12.801], [1.737, 8.59, 15.871]]}, "structure_after_r2SCAN": {"cell_angstrom": [10.5, 10.5, 28.0], "elements": "Si Si O O Si O Si O O O O O Si O O O Si O O O O Si O O Si O O O O O Si O O O O O O Si O O Si O O O Si O O O O O O Si O Si O O O Si O Si Si O Si Si Si Si Si O Si O Si O O O O Hf O Hf O O Hf O O Hf Hf Hf O Hf Hf O Hf O O O O O O O O Hf Hf O O O Hf Hf O Hf O O O O O Hf O O Hf Hf O O O Hf O O O O O Hf O O O Hf Hf O O O O Hf Hf Hf O O O O Li O O Sr Sr Li Sr Sr Sr O O O O Sr O", "tags": "111011001010100101001111001110011000111011100111001000000111101000000110222122221111121121111222212122212212221121122211112111211122212211212121111111111111111", "positions_angstrom": [[0.014, 5.822, 10.378], [3.623, 8.357, 11.993], [0.908, 5.982, 11.65], [8.092, 8.083, 7.539], [0.319, 3.143, 8.832], [8.694, 2.043, 12.65], [3.524, 4.917, 7.564], [3.116, 3.634, 6.62], [3.155, 8.875, 10.477], [4.098, 6.416, 5.072], [4.67, 3.582, 11.339], [0.769, 2.7, 5.643], [6.725, 0.506, 10.8], [2.774, 8.664, 6.042], [2.64, 6.227, 7.205], [10.381, 0.212, 11.703], [5.498, 5.743, 5.704], [0.493, 4.741, 9.21], [1.29, 6.825, 5.116], [4.812, 10.078, 5.636], [5.079, 7.947, 9.108], [4.663, 3.829, 9.728], [9.113, 5.13, 10.938], [6.119, 1.648, 11.797], [6.309, 0.128, 5.83], [5.06, 5.32, 7.211], [7.767, 10.164, 11.691], [5.33, 5.344, 9.633], [3.276, 4.305, 9.045], [6.863, 2.955, 7.274], [2.055, 2.389, 6.599], [7.484, 1.244, 9.554], [6.705, 4.038, 13.009], [10.346, 6.828, 7.458], [1.585, 2.335, 8.158], [8.13, 5.674, 8.552], [2.229, 0.78, 10.8], [6.302, 3.273, 11.722], [8.998, 10.36, 14.043], [6.619, 6.899, 5.648], [0.921, 1.491, 11.343], [0.05, 2.393, 10.235], [9.855, 7.254, 9.776], [3.594, 10.123, 8.071], [2.75, 7.057, 5.811], [7.095, 3.816, 10.387], [5.222, 2.467, 8.994], [4.791, 7.82, 15.24], [6.418, 1.572, 5.071], [9.166, 7.465, 5.217], [1.291, 2.355, 12.639], [3.431, 10.082, 6.465], [10.021, 4.987, 5.706], [7.791, 7.989, 5.931], [2.642, 0.963, 6.101], [6.151, 4.342, 5.097], [6.517, 0.387, 7.416], [5.471, 6.822, 10.23], [5.426, 10.249, 10.158], [4.29, 9.38, 9.382], [8.988, 0.477, 12.566], [9.66, 3.036, 7.626], [7.735, 5.295, 10.112], [9.029, 7.041, 8.378], [10.364, 6.546, 5.847], [6.956, 3.012, 5.64], [6.589, 1.735, 8.301], [8.534, 3.008, 5.244], [9.867, 3.431, 6.052], [4.621, 7.084, 11.607], [8.763, 5.864, 15.137], [7.341, 9.453, 5.378], [5.378, 7.528, 22.628], [7.77, 9.277, 20.62], [2.57, 0.527, 22.575], [4.962, 3.822, 17.304], [5.049, 2.278, 20.816], [9.187, 0.524, 21.106], [5.378, 0.528, 22.628], [2.521, 9.279, 20.618], [3.107, 9.026, 14.734], [6.172, 9.54, 17.394], [3.661, 2.264, 16.96], [2.232, 2.231, 18.385], [-0.154, 3.956, 17.089], [6.522, 9.277, 22.205], [3.999, 5.777, 17.124], [7.831, 2.357, 18.466], [3.936, 7.528, 21.101], [6.616, 4.25, 18.378], [2.361, 9.402, 18.582], [7.032, 6.683, 10.688], [5.606, 0.556, 15.054], [5.049, 5.777, 20.816], [2.52, 2.279, 20.618], [0.128, 0.524, 22.631], [2.52, 5.781, 20.619], [6.623, 7.211, 18.056], [7.818, 4.029, 22.58], [7.882, 5.793, 18.572], [1.274, 5.775, 22.206], [5.378, 4.029, 22.629], [-0.201, 9.276, 20.818], [3.566, 9.326, 16.896], [6.523, 5.777, 22.206], [1.273, 2.276, 22.206], [1.078, 5.64, 16.777], [6.523, 2.277, 22.206], [0.128, 4.026, 22.634], [2.569, 4.028, 22.574], [9.098, 8.957, 16.772], [3.749, 7.606, 18.974], [7.77, 2.279, 20.621], [4.874, 7.672, 17.262], [3.713, 0.513, 18.968], [2.57, 7.528, 22.577], [9.186, 7.525, 21.106], [3.937, 4.029, 21.102], [6.15, 1.924, 17.537], [9.096, 4.048, 18.912], [3.654, 4.01, 18.976], [2.362, 5.722, 18.425], [-0.202, 5.776, 20.819], [8.944, 5.942, 16.823], [5.508, 3.95, 15.487], [1.285, 7.67, 18.294], [-0.202, 2.276, 20.821], [4.837, 0.57, 16.81], [1.178, 4.02, 18.709], [1.198, 0.424, 18.2], [0.13, 7.526, 22.631], [1.275, 9.274, 22.205], [9.186, 4.025, 21.107], [2.643, 0.361, 14.752], [7.819, 7.528, 22.58], [7.819, 0.526, 22.578], [8.572, 0.488, 18.926], [7.922, 9.139, 18.369], [3.938, 0.529, 21.103], [0.09, 7.5, 16.617], [5.048, 9.278, 20.815], [8.905, 2.422, 16.838], [7.77, 5.78, 20.621], [10.013, 6.797, 14.666], [1.351, 9.642, 10.672], [4.362, 9.471, 12.876], [7.382, 6.497, 14.688], [7.099, 9.027, 14.708], [0.276, 0.486, 15.737], [0.764, 7.093, 13.188], [7.336, 2.447, 14.824], [5.256, 5.695, 13.993], [3.631, 1.418, 12.865], [2.43, 7.934, 12.992], [9.201, 4.306, 14.998], [1.104, 2.583, 16.635], [9.01, 7.502, 19.037], [10.143, 3.971, 12.827], [1.325, 8.583, 15.574]]}, "run_times": ["melt and quench of 2 cells with the learned potential PET-MAD, 64 runs (159 atoms): 2,457 to 6,247 s each on 4 vCPUs (AMD EPYC, Intel Xeon).", "r²SCAN relaxation, 128 runs (159 atoms): 148 to 805 s each on 16 vCPUs (AMD EPYC, Intel Xeon).", "HSE06 single point, 4 runs (159 atoms): 485 to 818 s each on 16 vCPUs (AMD EPYC, Intel Xeon)."]}